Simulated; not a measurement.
{"formula": "Sc5Ru2", "space_group": "C2/c", "property": "Bader charges", "method": {"name": "r²SCAN, with Bader's analysis of the density", "program": "our DFT code", "known_error": "In our tests on over 100 crystals, our DFT code's and VASP's mean charges of an element differed by 0.01 e in the median, and by about 0.3 e at most, in perchlorates, where our DFT code's match a calculation with all the electrons."}, "notes": ["Sites are numbered by element in the order of the structure's list, and are given only where an element's atoms differ by 0.05 e or more.", "A Bader charge is not an oxidation state: in a salt it's usually smaller, and in an alloy it also counts how the atoms share the space.", "Our own script averages the atoms' charges, and gives any maximum of the density on a bond between two like atoms of a non-metal or metalloid to those atoms.", "Electrons between the atoms, as in an electride, count as an atom's unless the density has a maximum there."], "values": {"mean_charges_e": {"Sc": 1.26, "Ru": -3.16}, "charges_of_unlike_sites_e": {"Sc1": 1.33, "Sc2": 1.32, "Sc3": 1.18}, "mean_basin_volumes_Å3": {"Sc": 14.1, "Ru": 37.5}}, "structure": {"cell": {"a": 14.612, "b": 5.851, "c": 6.879, "beta": 97.41}, "sites": [["Sc", "4e", 0, 0.0868, 0.25], ["Sc", "8f", 0.0931, 0.3802, 0.9149], ["Sc", "8f", 0.2179, 0.0773, 0.3169], ["Ru", "8f", 0.1106, 0.2121, 0.5781]], "relaxed_in": "r²SCAN", "starting_structure": "a calculated one from the Alexandria database"}, "ground_state": {"method": "r²SCAN", "program": "our DFT code", "energy_above_hull_meV_per_atom": 39, "magnetic_order": "none"}, "run_times": {"this_property": ["Our DFT code, r²SCAN single point with Bader charges (14 atoms, 360 k-points): 17 s on 16 vCPUs (AMD EPYC)."]}}